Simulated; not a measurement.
{"formula": "YZnInSe3", "space_group": "Pnma", "property": "orbital make-up of the electronic states", "method": {"name": "r²SCAN+rVV10, with Löwdin's projections of the states", "program": "our DFT code", "known_error": "In our tests on 61 crystals, our DFT code and VASP agreed within 0.05 eV on a centre and 1 point on a share nine times in ten, but another choice of orbitals often changes a share by 10 to 60% of itself, and typically moves a centre by 0.1 eV, or by 0.3 for an early metal's d and 0.7 for a metal's p."}, "notes": ["Our DFT code projects the states on free atoms' orbitals, made orthogonal by Löwdin's method, and our own script averages over energy, so counts and shares are approximate.", "A shell's centre is the mean energy of the middle 80% of its filled states, over all its element's atoms, and its marks are the means around their 10% and 90% points. Its count includes its share of the bonds, so a formally empty shell has one too.", "In our tests against measurement (in arXiv:1505.05245 and arXiv:2007.11150), r²SCAN put the d states of Zn and Cd 1.6 to 3.2 eV too high.", "Energies are from the valence-band top, and states are counted down to −17 eV. A shell may have gaps between its marks, so its centre is a mean and needn't be a level. Weight in a distant band can pull a mark far out, and the centre too.", "The shares of the highest filled and the lowest empty state are means over any states that are degenerate with them. Those within 0.3 eV can differ, since a flatter band nearby can outweigh that state.", "The rest of the states lies in shells that aren't named, such as most elements' outer s, or in no orbital, as between the atoms. Most metals' empty p shells aren't projected on, so their neighbours' counts and shares take in part of that weight.", "The d shell of Y is wide enough to take in part of the neighbours' states, so its weight in the filled states can be too high.", "These states are calculated without spin–orbit coupling, which would split In 5p and Se 4p.", "The remaining notes are on the crystal's structure and ground state.", "The gap in r²SCAN+rVV10 is typically 20 to 30% too narrow, by our tests."], "values": {"filled_shells": {"Y 4d": {"electrons_per_atom": 1.9, "centre_eV": null, "lower_mark_eV": null, "upper_mark_eV": -1.4}, "Zn 3d": {"electrons_per_atom": 10.0, "centre_eV": -7.24, "lower_mark_eV": -7.3, "upper_mark_eV": -7.0}, "In 5s": {"electrons_per_atom": 1.9, "centre_eV": -3.06, "lower_mark_eV": -5.4, "upper_mark_eV": -0.7}, "In 5p": {"electrons_per_atom": 0.9, "centre_eV": null, "lower_mark_eV": null, "upper_mark_eV": -1.9}, "Se 4p": {"electrons_per_atom": 4.8, "centre_eV": -2.71, "lower_mark_eV": -5.0, "upper_mark_eV": -1.2}}, "shares_within_0.3_eV_of_the_valence_band_top_percent": {"Se 4p": 61, "In 5s": 30, "Y 4d": 3, "In 5p": 1, "Zn 3d": 1, "the rest": 5}, "shares_within_0.3_eV_of_the_conduction_band_bottom_percent": {"Y 4d": 49, "In 5p": 25, "Se 4p": 10, "In 5s": 1, "the rest": 14}, "shares_of_the_highest_filled_state_percent": {"Se 4p": 61, "In 5s": 32, "Zn 3d": 1, "the rest": 6}, "shares_of_the_lowest_empty_state_percent": {"Y 4d": 70, "Se 4p": 10, "In 5p": 4, "the rest": 16}}, "structure": {"cell": {"a": 10.839, "b": 4.065, "c": 14.256}, "sites": [["Y", "4c", 0.013, 0.25, 0.2454], ["Zn", "4c", 0.2384, 0.25, 0.7121], ["In", "4c", 0.2719, 0.25, -0.0002], ["Se", "4c", 0.0485, 0.25, 0.6206], ["Se", "4c", 0.2612, 0.25, 0.3178], ["Se", "4c", 0.422, 0.25, 0.6145]], "relaxed_in": "r²SCAN+rVV10", "starting_structure": "a calculated one from the Open Quantum Materials Database"}, "ground_state": {"method": "r²SCAN+rVV10", "program": "our DFT code", "energy_above_hull_meV_per_atom": 59, "magnetic_order": "none"}, "notes_on_the_results": {"notes": ["Part of Y 4d lies far down, among the s bands, which pull its lower mark down to −11.7 eV, and can pull its centre too, which comes out at −3.75 eV, so neither is given as a value.", "Part of In 5p lies far down, among the s bands, which pull its lower mark down to −13.0 eV, and can pull its centre too, which comes out at −4.91 eV, so neither is given as a value."]}, "run_times": {"this_property": ["Our DFT code, r²SCAN+rVV10 single point with density of states (24 atoms, 54 k-points, 280-point k-mesh for the density of states): 83 s on 16 vCPUs (AMD EPYC)."]}}